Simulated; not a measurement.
{"series": "CHC* → C2* + H* on Mo(110)", "what_changes": "the layer that covers the face", "about": "These values are gathered from the members' own records, and the series may have further members that aren't given here. A pair of members is compared in the methods that have both. The methods disagree on it if two put it in opposite orders, each by more than any stated margin, and it's otherwise too close to tell if one is within that margin. Signs are counted likewise. A percentage is null where the mean size is within the margin. Agreement between methods doesn't show that they're right.", "quantities": [{"quantity": "the top above the reactants, in eV", "methods_and_checks": ["Plane-wave PAW DFT. rev-vdW-DF2 made the structures and vibrations, from starts that learned potentials proposed, and r²SCAN+rVV10, optB88-vdW and RPBE are single points on those structures. optB88-vdW is close kin to rev-vdW-DF2, so their agreement shows little. RPBE has no dispersion, so it binds large fragments too weakly, to the slab and to each other. A star marks what is adsorbed. Energies are electronic, with no zero-point energy unless they say so. PET-MAD ran with D3 dispersion. A covered cell keeps its whole layer, and no barrier to getting through that is counted. Against 15 barriers of small molecules on Ru, Rh, Ir and NiAl, derived from measurements (three are those of functionals that match molecular beams, one of them RPBE), the mean absolute error was 0.41 eV (46% of the mean size) in rev-vdW-DF2, 0.50 (55%) in r²SCAN+rVV10, 0.35 (39%) in optB88-vdW and 0.16 (18%) in RPBE. On average rev-vdW-DF2 put the 7 from the gas 0.56 eV (77%) too low, the 5 splittings on the surface 0.29 eV (31%) too low and the 3 recombinations 0.28 eV (22%) too high. In rev-vdW-DF2, 29 differences between them of over 0.2 eV (0.87 on average) were 58% off, and 86% had the right sign. So rev-vdW-DF2 missed our pass mark (0.2 eV and 25%, with differences under 50% off and 85% right in sign). RPBE met it. Trends between faces are barely tested. No measured case had a halogen, a precursor or a large ligand, or was on Mo or a silicide. That check is of clean faces. Among spectators only two values were checked, water's binding among O on Ru and CO's barrier to burning among O on Rh (with 0.44 of a layer, against the measured 0.5), and the mean absolute error was 0.18 eV (20% of the mean size) in rev-vdW-DF2, 0.33 (37%) in r²SCAN+rVV10, 0.18 (21%) in optB88-vdW and 0.27 (30%) in RPBE. These are too few for a pass."], "members": [{"member": "none", "rev-vdW-DF2": 1.0, "r²SCAN+rVV10": 1.02, "optB88-vdW": 1.05, "RPBE": 1.05}, {"member": "O*, 16 in the cell, or 14.3 a nm²", "note": "On the lowest proposed path DFT found no saddle, and its products relaxed straight back to the reactants. The path may rise further, so the barrier is a lower bound for it. Its own record lists doubts. ", "rev-vdW-DF2": 2.15, "r²SCAN+rVV10": 2.23, "optB88-vdW": 2.11, "RPBE": 2.17}], "agreement": {"margin": 0.05, "all methods but RPBE": {"on_each_member's_sign": {"agree": 2, "disagree": 0}, "on_each_pair's_order": {"agree": 1, "disagree": 0}}, "all methods": {"on_each_member's_sign": {"agree": 2, "disagree": 0}, "on_each_pair's_order": {"agree": 1, "disagree": 0}}, "r²SCAN+rVV10 against rev-vdW-DF2": {"on_each_member's_sign": {"agree": 2, "disagree": 0}, "on_each_pair's_order": {"agree": 1, "disagree": 0}, "mean_difference": 0.05, "mean_absolute_difference_as_percent_of_the_mean_size": 3.2, "mean_absolute_difference_in_changes_between_members_as_percent_of_their_mean_size": 5.2}, "optB88-vdW against rev-vdW-DF2": {"on_each_member's_sign": {"agree": 2, "disagree": 0}, "on_each_pair's_order": {"agree": 1, "disagree": 0}, "mean_difference": 0.005, "mean_absolute_difference_as_percent_of_the_mean_size": 2.9, "mean_absolute_difference_in_changes_between_members_as_percent_of_their_mean_size": 7.8}, "RPBE against rev-vdW-DF2": {"on_each_member's_sign": {"agree": 2, "disagree": 0}, "on_each_pair's_order": {"agree": 1, "disagree": 0}, "mean_difference": 0.035, "mean_absolute_difference_as_percent_of_the_mean_size": 2.2, "mean_absolute_difference_in_changes_between_members_as_percent_of_their_mean_size": 2.6}}}]}